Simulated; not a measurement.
{"formula": "Cs2(OH)Br", "space_group": "P2_1/m", "property": "electric field gradients and quadrupole couplings", "method": {"name": "r²SCAN+rVV10", "program": "dft", "known_error": "In our tests on 74 crystals, 83 quadrupole couplings of various elements lay typically 10% from the measured ones, and within 25% four times in five, though small ones can be far off."}, "notes": ["The gradients are for atoms at rest. Vzz is the tensor's principal value of largest size. A coupling is the size of eQVzz/h, for the isotope's tabulated quadrupole moment Q (Stone, IAEA, INDC(NDS)-0833, 2021). A site's number counts its element's sites in the structure's order.", "Our tests had no ²H. Where water or a CH₃, NH₃ or NH₄ group turns, a measured coupling is an average, and can be far smaller.", "The remaining notes are on the crystal's structure and ground state.", "The gap in r²SCAN+rVV10 is typically 20 to 30% too narrow, by our tests."], "caution": "Some of these results are doubtful; see the notes after them.", "values": {"sites": {"Cs1": {"Vzz_1e21_V_per_m2": 6.82, "asymmetry": 0.18, "isotope": "133Cs", "quadrupole_coupling_size_MHz": 0.566, "highest_NQR_line_MHz": 0.121}, "Cs2": {"Vzz_1e21_V_per_m2": 1.6, "asymmetry": 0.95, "isotope": "133Cs", "quadrupole_coupling_size_MHz": 0.133, "highest_NQR_line_MHz": 0.026}, "O": {"Vzz_1e21_V_per_m2": 14.4, "asymmetry": 0.05, "isotope": "17O", "quadrupole_coupling_size_MHz": 8.94, "highest_NQR_line_MHz": 2.68}, "H": {"Vzz_1e21_V_per_m2": 4.58, "asymmetry": 0.0, "isotope": "2H", "quadrupole_coupling_size_MHz": 0.317, "highest_NQR_line_MHz": 0.238}, "Br": {"Vzz_1e21_V_per_m2": -1.0, "asymmetry": 0.32, "Vzz_axis": "along b", "isotope": "79Br", "quadrupole_coupling_size_MHz": 7.46, "highest_NQR_line_MHz": 3.79}}}, "structure": {"cell": {"a": 7.143, "b": 4.65, "c": 9.43, "beta": 108.87}, "sites": [["Cs", "2e", 0.2057, 0.25, 0.3834], ["Cs", "2e", 0.2224, 0.25, 0.962], ["O", "2e", 0.806, 0.25, 0.8304], ["H", "2e", 0.6632, 0.25, 0.7912], ["Br", "2e", 0.6713, 0.25, 0.3024]], "relaxed_in": "r²SCAN+rVV10", "starting_structure": "a calculated one, made by putting other elements into a structure from the Materials Project or the Crystallography Open Database and relaxing it with the learned potential PET-OMat"}, "ground_state": {"method": "r²SCAN+rVV10", "program": "dft", "energy_above_hull_meV_per_atom": 22, "magnetic_order": "none"}, "notes_on_the_results": {"notes": ["By Löwdin's projections, Br's p orbital along the axis of Vzz holds 1.83 electrons, and the two across it 1.80 each on average. These counts move charge from anions to cations, so they compare only between sites with like neighbours, and to about 0.03 electron. In our tests an imbalance of under 0.2 electron followed the gradient poorly.", "Where the asymmetry is near 1, Vzz's sign and axis say little."]}, "run_times": {"this_property": ["r²SCAN+rVV10 single point with electric field gradients (10 atoms, 140 k-points): 11 s on 16 vCPUs (Intel Xeon).", "r²SCAN+rVV10 single point (10 atoms, 140 k-points): 7 s on 16 vCPUs (Intel Xeon).", "Together these used 4.8 vCPU-minutes."]}}